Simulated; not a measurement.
{"formula": "Ge7Si25", "space_group": "P1", "property": "piezoelectric response", "method": {"name": "r²SCAN, from the Berry phases and stresses of strained cells, the Born charges and the vibrations at Γ, at 0 K", "program": "dft", "known_error": "In our tests of r²SCAN on three crystals like wurtzite, d₃₃ was 2 to 20% from the measured one, and a soft crystal's coefficients, or those whose electrons' and atoms' parts largely cancel, can be much further off."}, "notes": ["The coefficients are the independent ones of one domain, in Voigt's notation, with x along a and y in the plane of a and b. e is for a held strain, and d for a free crystal. Both change sign in the inverted crystal."], "caution": "Some of these results are doubtful; see the notes after them.", "structure": {"cell": {"a": 6.721, "b": 6.722, "c": 15.523, "alpha": 90, "beta": 90, "gamma": 70.53}, "sites": [["Ge", "1a", 0, 0, 0], ["Ge", "1a", 0.0003, 0.5004, 0.1248], ["Ge", "1a", 0.3725, 0.873, 0.7513], ["Ge", "1a", 0.3789, 0.8723, 0.2521], ["Ge", "1a", 0.8712, 0.3775, 0.2544], ["Ge", "1a", 0.8729, 0.3722, 0.751], ["Ge", "1a", 0.9951, 0.9949, 0.2534], ["Si", "1a", -0.0001, 0.4999, 0.3804], ["Si", "1a", -0.0005, 0.4994, 0.625], ["Si", "1a", -0.0003, 0.4998, 0.8767], ["Si", "1a", 0.3733, 0.3736, 0.3782], ["Si", "1a", 0.373, 0.3732, 0.6259], ["Si", "1a", 0.3732, 0.3735, 0.8771], ["Si", "1a", 0.3729, 0.8734, 0.5022], ["Si", "1a", 0.3786, 0.8727, 0.0012], ["Si", "1a", 0.3792, 0.3729, 0.1258], ["Si", "1a", 0.4953, 0.4953, 0.2525], ["Si", "1a", 0.4949, 0.4948, 0.7514], ["Si", "1a", 0.5003, 0.0002, 0.1249], ["Si", "1a", 0.4998, -0.0002, 0.3795], ["Si", "1a", 0.4995, -0.0004, 0.625], ["Si", "1a", 0.4999, -0.0003, 0.8775], ["Si", "1a", 0.5, 0.4998, 0.0009], ["Si", "1a", 0.4995, 0.4995, 0.5021], ["Si", "1a", 0.8705, 0.8768, 0.1257], ["Si", "1a", 0.8716, 0.3773, 0.9991], ["Si", "1a", 0.8722, 0.8719, 0.3808], ["Si", "1a", 0.8722, 0.8718, 0.8747], ["Si", "1a", 0.8733, 0.3726, 0.5026], ["Si", "1a", 0.8728, 0.8726, 0.6259], ["Si", "1a", 0.9948, 0.9947, 0.7506], ["Si", "1a", 0.9995, 0.9994, 0.503]], "relaxed_in": "r²SCAN", "starting_structure": "a calculated one from the Open Quantum Materials Database"}, "values": {"largest_longitudinal_e_C_per_m2": 0.01, "largest_longitudinal_d_pC_per_N": 0.0, "largest_shear_d_pC_per_N": 0.1, "size_of_hydrostatic_d_pC_per_N": 0.0, "largest_longitudinal_g_mV_m_per_N": 0.3, "largest_thickness_coupling_k2_percent": 0.0, "largest_shear_thickness_coupling_k2_percent": 0.0, "largest_clamped_film_e31f_C_per_m2": 0.0, "largest_harvesting_figure_GPa": 0.0, "e_C_per_m2": {"e11": 0.0, "e12": 0.0, "e13": 0.0, "e14": 0.0, "e15": 0.0, "e16": 0.0, "e21": 0.0, "e22": 0.0, "e23": 0.0, "e24": 0.0, "e25": 0.0, "e26": 0.0, "e31": 0.0, "e32": 0.0, "e33": 0.0, "e34": 0.0, "e35": 0.0, "e36": 0.0}, "d_pC_per_N": {"d11": 0.0, "d12": 0.0, "d13": 0.0, "d14": 0.0, "d15": 0.0, "d16": 0.0, "d21": 0.0, "d22": 0.0, "d23": 0.0, "d24": 0.0, "d25": 0.0, "d26": 0.0, "d31": 0.0, "d32": 0.0, "d33": 0.0, "d34": 0.0, "d35": 0.1, "d36": 0.0}}, "ground_state": {"method": "r²SCAN", "program": "dft", "energy_above_hull_meV_per_atom": 6, "magnetic_order": "none"}, "notes_on_the_results": {"notes": ["Elastic constants, with the atoms free and no field: C₁₁ = 188, C₁₂ = 39.0, C₁₃ = 48.2, C₂₂ = 198, C₂₃ = 38.8, C₃₃ = 188, C₄₄ = 60.4, C₅₅ = 69.8 and C₆₆ = 60.4 GPa, among others.", "The longitudinal e is largest in size along (x, y, z) = (−0.60, −0.28, 0.75), at −0.01 C/m². Of that, −0.01 comes from the electrons with the atoms held, and 0.00 from the atoms' shifts.", "A plate's most nearly longitudinal thickness vibration has a coupling k² of under 0.1%, however the plate is cut. A shear thickness vibration's k² is under 0.1% in any cut.", "In a film that its substrate holds in the plane, the transverse coefficient e₃₁,f, which is the charge on its faces for a stretch in the plane, is up to 0.00 C/m² in size, with the film's normal along (x, y, z) = (0.84, 0.55, 0.00). The harvesting figure e₃₁,f²/ε is under 0.1 GPa.", "In size, the largest longitudinal d is 0.0 pC/N, along (x, y, z) = (−0.61, −0.28, 0.74). The largest voltage coefficient g of a plate with electrodes on its faces, which is d over the free crystal's permittivity, both along its normal, is 0.3 mV m/N, along (x, y, z) = (−0.61, −0.29, 0.74). The largest shear coefficient of any cut is 0.1 pC/N in size, with the field along c, and the shear in a plane that contains the field. The hydrostatic coefficient, which is the polarisation that an equal pressure on all sides gives, is 0.0 pC/N in size.", "No total e here reaches 0.1 C/m², and two programs' values can differ by 0.02 C/m², so e and the figures that follow from it are rough.", "The remaining notes are on the crystal's structure and ground state.", "At its size, the gap in r²SCAN is typically 20 to 40% too narrow, by our tests, and can be under half the real one."]}, "run_times": {"this_property": ["r²SCAN DFPT Γ-point phonons, permittivity and Born charges with their ground state (32 atoms, 32 k-points, 147-point k-mesh for the density and further k-points of its own for the field's response): 22 min on 16 vCPUs (AMD EPYC).", "r²SCAN single point with Berry-phase polarisation, 13 runs (32 atoms, 147 k-points): 39 s to 2.2 min each on 16 vCPUs, summing to 18 min.", "Together these used 11 vCPU-hours."]}}